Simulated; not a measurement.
{"formula": "CrSnGeO6", "space_group": "P4_2nm", "property": "relaxed structure and formation energy", "method": {"name": "r²SCAN+U (U = 1 eV on Cr)", "program": "dft", "known_error": "On oxides and halides with a U in our tests, it missed measured formation enthalpies by 0.03 eV per atom and volumes by 1% on average. Its competing phases and elements may have used any of our builds. Put on one zero, their energies agreed within 0.13 meV per atom in nine of ten, but about one magnetic run in fifty ended in another state."}, "notes": ["A learned potential took the relaxation's first steps, and DFT finished it. No distortion of lower symmetry was looked for, except any that an order of spins or orbitals brings, so the crystal may be unstable against one.", "The values with spin–orbit coupling rest on a further run, with no atom moved and the spins started along c. All the others leave it out.", "The hull is built from a list of measured and predicted phases of these elements, in the same method. Most of those were relaxed by a learned potential and then loosely by DFT, which in a few left the potential's cell as it was.", "The energies of the metals with a U, and of O₂, F₂ and Cl₂, each have a shift that is fitted to measured formation enthalpies.", "A label such as O1 counts that element's sites, in the structure's order.", "Our list of phases has no other structure of this formula, so none was compared.", "r²SCAN+U can choose the wrong magnetic order, or give one to a crystal that really has none."], "caution": "Some of these results are doubtful; see the notes after them.", "structure": {"cell": {"a": 4.521, "c": 9.034}, "sites": [["Cr", "2a", 0, 0, 0], ["Sn", "2a", 0, 0, 0.3318], ["Ge", "2a", 0, 0, 0.6669], ["O", "4c", 0.1833, 0.1833, 0.8306], ["O", "4c", 0.2022, 0.2022, 0.5091], ["O", "4c", 0.2043, 0.2043, 0.1575]], "relaxed_in": "r²SCAN+U (U = 1 eV on Cr)", "before_relaxation": {"source": "a calculated one from the Alexandria database", "space_group": "P4_2nm", "cell": {"a": 4.591, "c": 9.171}, "sites": [["Cr", "2a", 0, 0, 0], ["Sn", "2a", 0, 0, 0.3318], ["Ge", "2a", 0, 0, 0.6669], ["O", "4c", 0.183, 0.183, 0.8304], ["O", "4c", 0.2008, 0.2008, 0.509], ["O", "4c", 0.2037, 0.2037, 0.1578]]}}, "values": {"formation_energy_eV_per_atom": -1.926, "energy_above_hull_meV_per_atom": 61, "band_gap_eV": 0.52, "gap_is_direct": false, "least_direct_gap_eV": 0.56, "density_g_per_cm3": 6.1, "volume_Å3_per_atom": 10.26, "magnetic_order": "ferromagnetic", "kind_of_order_is_decided_in_this_method": false, "net_moment_μB_per_formula_unit": 2.0, "formation_energy_with_spin_orbit_eV_per_atom": -1.924, "band_gap_with_spin_orbit_eV": 0.52, "dimensions_of_bonding": 3, "is_polar": true, "nearest_neighbours_Å": {"Ge–O": 1.89, "Cr–O": 1.91, "Sn–O": 2.03}, "neighbours": {"Cr": "6 O (2 at 1.91 and 4 at 1.93 Å) [CrO₆ octahedron, angles 75 to 100°]", "Sn": "6 O (2 at 2.03, 2 at 2.05 and 2 at 2.06 Å) [SnO₆ octahedron, angles 78 to 101°]", "Ge": "6 O (4 at 1.89 and 2 at 1.92 Å) [GeO₆ octahedron, angles 77 to 99°]", "O1": "1 Ge at 1.89 Å, 1 Cr at 1.93 Å and 1 Sn at 2.03 Å", "O2": "1 Cr at 1.91 Å, 1 Ge at 1.92 Å and 1 Sn at 2.06 Å", "O3": "1 Ge at 1.89 Å, 1 Cr at 1.93 Å and 1 Sn at 2.05 Å"}, "shortest_distances_of_other_pairs_Å": {"Cr–Sn": 3.0, "Cr–Ge": 3.01, "Sn–Ge": 3.03}, "lowest_mixture_of_other_formulas": [{"formula": "CrO2", "space_group": "P4_2/mnm", "share_of_atoms": 0.333, "formation_energy_eV_per_atom": -2.077, "structure_is_from": "the Materials Project"}, {"formula": "GeO2", "space_group": "P4_2/mnm", "share_of_atoms": 0.333, "formation_energy_eV_per_atom": -1.917, "structure_is_from": "the Materials Project"}, {"formula": "SnO2", "space_group": "P4_2/mnm", "share_of_atoms": 0.333, "formation_energy_eV_per_atom": -1.968, "structure_is_from": "the Materials Project"}], "energy_above_that_mixture_meV_per_atom": 61}, "notes_on_the_results": {"notes": ["Through its 6 O, Cr shares edges with 1 Sn and 1 Ge, and corners with 4 Sn and 4 Ge. Through its 6 O, Sn shares edges with 1 Cr and 1 Ge, and corners with 4 Cr and 4 Ge. Through its 6 O, Ge shares edges with 1 Cr and 1 Sn, and corners with 4 Cr and 4 Sn.", "The formation energy is relative to Cr's fitted energy, grey Sn, diamond Ge and O₂'s fitted energy.", "The magnetic order is undecided, since the lowest states are too close to rank with confidence.", "The gap depends on the order: in r²SCAN+U and on the same k-points, another state, with opposed spins and no net moment, has a gap that is 0.25 eV wider.", "Occupations of the d shells' natural orbitals, out of 1 for each spin, with U = 1 eV on Cr: Cr, majority 0.98, 0.97, 0.40, 0.39, 0.38 and minority 0.31 × 2, 0.19, 0.14, 0.08.", "The electrons with a U may settle in several states, and this is the lowest that a search found in this cell.", "The band gap is indirect, from Z to Γ. Both edges of the gap belong to the majority spin. The least direct gap within one spin lies at a point near k = (0, 0, 0.42). Here k is in the reciprocal axes of the conventional cell.", "In our tests on oxides of tetravalent or pentavalent Cr, so narrow a gap in r²SCAN with a U was typically a quarter of HSE06's. So it may be several times too narrow, though the only one that we could set against measurement was too wide."]}, "run_times": {"relaxation_and_ground_state": ["The learned potential PET-OMat, first guess at the structure, which DFT may not use (18 atoms): 15 s on 4 vCPUs (AMD EPYC).", "r²SCAN+U single point, 11 runs (18 atoms): from 11 s (100 k-points, light settings) to 40 s (200 k-points, spin-polarised) on 4 vCPUs (AMD EPYC), summing to 4.2 min.", "r²SCAN+U single point, 8 runs (spin-polarised): from 13 s (36 atoms, 75 k-points, light settings) to 42 s (36 atoms, 64 k-points, light settings) on 16 vCPUs (AMD EPYC), summing to 3.4 min.", "r²SCAN+U search for the lowest filling of the orbitals, 2 runs (18 atoms, 18 k-points, spin-polarised, light settings): 12 to 57 s each on 4 vCPUs (AMD EPYC).", "r²SCAN+U relaxation (18 atoms, 100 k-points, spin-polarised, 6 steps): 19 s on 16 vCPUs (AMD EPYC).", "r²SCAN+U single point with band energies, 3 runs (18 atoms, 200 k-points, spin-polarised): from 17 s (bands at 13 k-points) to 33 s (bands at 73 k-points) on 16 vCPUs (AMD EPYC), summing to 72 s.", "r²SCAN+U single point with band energies (18 atoms, 64 k-points, bands at 15 k-points, spin-polarised): 30 s on 4 vCPUs (AMD EPYC).", "r²SCAN+U+SOC single point with band energies (18 atoms, 64 k-points, bands at 15 k-points): 67 s on 16 vCPUs (AMD EPYC).", "Together these used 2.0 vCPU-hours."]}}